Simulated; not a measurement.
{"material": "amorphous Zr₁O₁.₂₂N₀.₅₂ on 4H-SiC", "family": "amorphous insulators on GaN and silicon carbide", "design": {"channel": "4H-SiC", "host": "Zr", "guest": "Zr", "share": 0.3, "nitrogen": 0.3}, "what": "band alignment of amorphous Zr₁O₁.₂₂N₀.₅₂ on 4H-SiC(0001)", "method": "The line-up is the mean of 10 stacks in r²SCAN, and the insulator's edges are the median of 6 vibrating cells in dielectric-dependent PBE0. All were quenched with the learned potential PET-MAD. The channel's edges are HSE06's, with spin–orbit coupling. The code is our DFT code, but for the channel's lattice and spin–orbit shift and the permittivity, which are VASP's. The interfaces are abrupt, with no interlayer. A stack has a gap if r²SCAN gives it over 0.3 eV at its one k-point. The others are averaged in, and the barriers are unsound if they are the majority. The optical permittivity is from r²SCAN in VASP.", "check_against_measurements": {"summary": "Barriers for holes were compared with 18 photoemission values from three groups, mostly of simple oxides on GaN. A change of insulator within one group's values was 0.63 eV off, against 1.03 eV for predicting no change, but among the metal oxides alone it was hardly better than predicting no change. Barriers for electrons failed the same check (1.6 eV off, no better than no change), and oxynitrides, the interface's own dipole and the other properties are unchecked.", "properties": {"barrier for holes": {"bar": "missed, with an error in a change of 0.63 eV, where 0.5 was allowed and predicting no change gives 1.03", "least_change_taken_as_resolved": "0.65 eV"}}, "failed": {"barrier for electrons": "an error in a change of 1.63 eV, against a bar of 0.50 and 1.60 for predicting no change"}}, "known_limit": "Against 12 measured cases on GaN and SiC, ten of this method's conduction edges were within about 0.8 eV, as often high as low. MgO's was about 3 eV too low, and that of an oxide of Al and Ti 1.5 eV too high. So a change in the barrier for electrons between insulators was no better than predicting none.", "caveats": ["By our own rule, a cell is partly crystallised if its cations' strongest Bragg peak is over half a perfect crystal's. Glassy ones have 0.15 to 0.4 of it, and some lie between.", "The hybrid's gaps of these glasses can miss those of real films by about 2 eV either way. Silica's is 9.9 eV against a measured 8.9 (Afanas'ev and Stesmans, 2000), and MgO's barriers on GaN are 2.3 eV for holes and 0.1 for electrons, against a measured 1.2 and 2.8 (Supardan and colleagues, 2019)."], "percent_of_stacks_with_a_gap": 100.0, "channel_gap_ev": 3.137, "values": {"electron_barrier_ev": -0.39, "hole_barrier_ev": 1.195, "insulator_gap_ev": 3.941, "density_g_cm3": 5.437, "optical_permittivity": 5.655}, "standard_errors_of_sampling": {"electron_barrier_ev": 0.082, "hole_barrier_ev": 0.081, "insulator_gap_ev": 0.077, "density_g_cm3": 0.084, "optical_permittivity": 0.047}, "partly_crystallised_but_counted_with_the_rest": {"stacks": "3 of 10", "cells_of_the_glass": "1 of 6"}, "definitions": "The barrier for holes is the channel's valence edge less the insulator's, and that for electrons is the insulator's conduction edge less the channel's. By our own rule, the glass's valence edge passes over one filled level for every 20 anions, which in oxides usually puts it 0.2 to 0.7 eV under the highest, and with nitrogen can put it further. Its conduction edge passes over up to as many empty levels that are spread over fewer than ten atoms.", "run_times": ["r²SCAN and HSE06 on the channel's crystal in our DFT code (8 atoms): 8 s on 16 vCPUs (Intel Xeon).", "melt, quench and vibrations of the glass with PET-MAD, 6 runs (104 atoms): 971 to 1,063 s each on 4 vCPUs (Intel Xeon).", "r²SCAN relaxation of the glass in our DFT code, 6 runs (104 atoms): 170 to 737 s each on 16 vCPUs (AMD EPYC, Intel Xeon).", "levels of the glass in our DFT code, once with HSE06 and twice with dielectric-dependent PBE0, 6 runs (104 atoms): 196 to 288 s each on 16 vCPUs (AMD EPYC).", "melt and quench of the insulator on the channel with PET-MAD, 10 runs (277 atoms): 1,264 to 1,665 s each on 16 vCPUs (AMD EPYC).", "r²SCAN relaxation of the stack in our DFT code, 10 runs (373 atoms): 171 to 679 s each on 16 vCPUs (AMD EPYC, Intel Xeon)."]}